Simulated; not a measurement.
{"formula": "Ir2MnGa", "space_group": "Fm-3m", "property": "magnetocrystalline anisotropy and orbital moments", "method": {"name": "r²SCAN with spin–orbit coupling, in the projected form, by second variation, summed by tetrahedra", "program": "dft", "known_error": "On 20 ferromagnetic metals in our tests, given their measured structures and orders, it had the measured easy direction for 16 and the anisotropy constant within a factor of two for 10, but another order can reverse its sign. r²SCAN has no unique form for spins that can tilt. On 60 random magnets with small cells, in the DFT code but with smearing, older PAW data and coarser k-meshes, the spin–orbit part in its multicollinear form, which we trust less, differed from the projected form's by a median of 21%, and had the other sign for 6. In the projected form, second variation came within 10% of self-consistent runs for 56 of the 58 of those that had both."}, "notes": ["In the calculated order, spins are opposed in half of the Mn–Mn pairs at 4.28 Å and in all at 6.05 Å. The real crystal's pattern can be another.", "With so heavy an element, second variation can be a third off a self-consistent result.", "The anisotropy is for 0 K, and includes the dipolar energy. We haven't tested the orbital moments against measurements.", "The remaining notes are on the crystal's structure and ground state.", "r²SCAN can give a metal moments that are too large, or that the real one lacks, and can choose the wrong order."], "caution": "The crystal's structure or ground state is in some doubt; see the notes after the results.", "values": {"anisotropy_constant_MJ_per_m3": 5.72, "anisotropy_energy_meV_per_magnetic_atom": 2.0, "easy_axis": "[1 1 −1]", "direction_is_clear_of_the_k_point_error": true, "orbital_moments_μB": {"spins along [1 1 −1]": {"Ir": -0.019, "Mn": 0.061}, "spins along [1 −1 0]": {"Ir": 0.005, "Mn": 0.061}}}, "structure": {"cell": {"a": 6.053}, "sites": [["Ir", "8c", 0.25, 0.25, 0.25], ["Mn", "4a", 0, 0, 0], ["Ga", "4b", 0.5, 0.5, 0.5]], "relaxed_in": "r²SCAN", "starting_structure": "a calculated one from the Materials Cloud three-dimensional crystals database, as copied in the data set Massive Atomic Diversity"}, "ground_state": {"method": "r²SCAN", "program": "dft", "energy_above_hull_meV_per_atom": 0, "magnetic_order": "antiferromagnetic"}, "notes_on_the_results": {"notes": ["Spin–orbit coupling is added to the collinear state by second variation. In r²SCAN the spin moments within atomic spheres are Ir ±0.12, Mn ±3.79 μB.", "The easy axis is [1 1 −1]. Spins at right angles to it, along [1 −1 0], cost 1.98 meV per magnetic atom more, so K = 5.72 MJ/m³, to within about 0.27 from the k-points and how they are summed. The order has less symmetry than the crystal, and this is for the domain whose spins are reversed by the shortest step along [110] and kept by that along [011].", "In meV per magnetic atom, the energy along [1 −1 0] less that along [1 1 −1] is made of +2.06 from spin–orbit coupling in second variation with smearing, +0.02 from removing the smearing and −0.10 from the dipolar fields between the atoms (without a sample's shape). Half the change in each element's spin–orbit energy is Ir +2.07, Mn +0.03, Ga +0.00. That splits what two elements cause together equally between them, and would add up to the first part if second order were exact.", "Orbital moments are means over a site's atoms, projected on orthogonalised (Löwdin) atomic orbitals, in second variation, and positive where parallel to the atom's spin.", "The dipolar part is summed over the spin density of the run without spin–orbit coupling. It leaves out each atom's field on itself, taking an atom to be all the points that lie nearest to it.", "In its projected form, r²SCAN sees the spin density only along the direction that is being tested, so a tilt of the spins away from that direction has no exchange field.", "The finest k-mesh has 3,136 points. The directions' energies are summed on it by tetrahedra, which have no smearing but converge more slowly with the k-mesh. The density, the spin and orbital moments and the elements' shares have a Gaussian smearing of 0.1 eV. The PAW data and the cutoff, of 627 eV, are the defaults of the DFT code.", "The remaining notes are on the crystal's structure and ground state.", "In its magnetic order, a distortion shifts atoms by up to 0.01 Å, which is averaged out in the structure that is given."]}, "run_times": {"this_property": ["r²SCAN single point (8 atoms, 392 k-points, spin-polarised): 17 s on 4 vCPUs (Intel Xeon).", "NumPy and SciPy, dipolar sum over the spin density: 3 s on 4 vCPUs (Intel Xeon).", "r²SCAN single point with force-theorem magnetic anisotropy, continued from the converged state, 2 runs (8 atoms, 392 k-points, spin-polarised): 68 s and 3.8 min (3,136-point k-mesh for the non-self-consistent bands) on 4 vCPUs (Intel Xeon).", "Together these used 21 vCPU-minutes."]}}